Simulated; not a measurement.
{"formula": "NiRhF6", "space_group": "R-3", "property": "band gap and magnetic moments under pressure", "method": {"name": "r²SCAN+U (U = 2.4 eV on Ni), from cells of slightly less and more volume with the shape and atoms relaxed, at 0 K", "program": "dft", "known_error": "In our tests of r²SCAN on nine mostly stiff crystals without moments, the gap's dE/d ln V was on average 1.0 eV from the measured one and its dE/dP 7 meV per GPa, though a soft crystal's error per GPa can be many times that, and those tests say nothing of a magnet's slopes."}, "notes": ["The remaining notes are on the crystal's structure and ground state.", "r²SCAN+U can choose the wrong magnetic order, or give one to a crystal that really has none."], "caution": "Some of these results are doubtful; see the notes after them.", "structure": {"cell": {"a": 4.933, "c": 13.535}, "sites": [["Ni", "3a", 0, 0, 0], ["Rh", "3b", 0, 0, 0.5], ["F", "18f", 0.01, 0.3584, 0.2495]], "relaxed_in": "r²SCAN+U (U = 2.4 eV on Ni)", "starting_structure": "a calculated one from the Open Quantum Materials Database"}, "values": {"gap_slope_with_pressure_meV_per_GPa": -8.3, "gap_slope_with_log_volume_eV": 0.35, "least_direct_gap_slope_with_log_volume_eV": 0.38, "log_moment_slope_with_log_volume": 0.0, "hydrostatic_bulk_modulus_GPa": 42.7}, "ground_state": {"method": "r²SCAN+U", "program": "dft", "energy_above_hull_meV_per_atom": 0, "band_gap_eV": 0.46, "magnetic_order": "ferromagnetic"}, "notes_on_the_results": {"notes": ["With 2% less and more volume (steps of 0.02 in ln V), and the shape and atoms relaxed, in the same magnetic order, the pressure changes by +0.92 and −0.79 GPa, which is a bulk modulus of 42.7 GPa. Each 1% of volume changes a by 0.49% and c by 0.02%.", "The r²SCAN+U gap changes by −7 meV when squeezed and by +7 meV when stretched, so dE/d ln V is 0.35 eV and dE/dP is −8.3 meV per GPa.", "The least direct gap changes by −8 meV when squeezed and by +7 meV when stretched, so its dE/d ln V is 0.38 eV and its dE/dP is −8.8 meV per GPa.", "The integral of the spin density's size, which is 0.39 μB per atom, changes by 0.00% when squeezed and by 0.00% when stretched, so d ln m/d ln V is 0.00. The net moment doesn't change.", "A slope of under 1 eV in the volume is within the method's error, so even its sign is unsure.", "The remaining notes are on the crystal's structure and ground state.", "The crystal's relaxation began in space group P-1 with 8 atoms in the primitive cell, and ended within 0.03 Å of the higher symmetry of space group R-3.", "The crystal has moments on Rh, which has no U, and in our tests on such compounds the gap in r²SCAN+U was typically a third of HSE06's.", "The ground state leaves out spin–orbit coupling, which is strong on Rh, and can change or remove the moments, and with them the order and any gap."]}, "run_times": {"this_property": ["r²SCAN+U relaxation in a fixed cell, 5 runs (8 atoms, 432 k-points, spin-polarised): from 6 s (1 step) to 10 s (3 steps) on 16 vCPUs (AMD EPYC), summing to 43 s.", "r²SCAN+U single point with band energies, 3 runs (8 atoms, 432 k-points, bands at 43 k-points, spin-polarised): 6 to 13 s each on 16 vCPUs, summing to 29 s.", "Together these used 19 vCPU-minutes."]}}